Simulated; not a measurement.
{"material": "amorphous SiO₂/largely crystalline HfO₂ with an oxide layer of Ac, at 10.9×10¹⁴ cations/cm²", "family": "thinner and thicker dipole layers between amorphous silica and largely crystalline hafnia", "design": {"dopant": "Ac", "codopant": null, "share": 50, "cations": 12}, "added_cations_1e14_per_cm2": {"Ac": 10.88}, "method": "Learned potentials made this structure. NEP89 quenched the two films, and PET-MAD relaxed them, and then, with every mass set to 25 u, melted the middle of the stack at 5000 K, held it at 3200 K for 4.5 ps, cooled it to 1400 K in 9 ps and then to 100 K, and relaxed it. r²SCAN at 500 eV (PAW, Γ point, dipole correction) then relaxed it for up to 12 steps, towards 0.12 eV/Å. Atoms tagged 0 stayed where the potentials put them, and those tagged 2 moved as one body. The undoped stacks' and crystalline oxides' values were calculated beforehand in the DFT code, with the same PAW files. A threshold shift is the vacuum step of a blank, which is the same stack with a layer of HfO₂, less this stack's. The blank's layer has as many cations as this one. What HSE06 adds to the blank is taken from a blank with eight. No cell was tested for whether bonds still join the silica to the hafnia.", "check_against_measurements": "At this dose the method failed its check. With La, Al and Y, mean shifts from the blank were 0.37 V off, where predicting no shift gives 0.29, though the three came out in the measured order. From the stack with no layer, which wasn't the check's zero, they were 0.20 V off. The measured values were interpolated or scaled from other doses, and the other elements and quantities are unchecked at this one. No measured shift was compared for Ac.", "limits": "There is no silicon channel, gate metal or fixed charge, and the layer was put at the interface by hand. The potentials have no explicit long-range electrostatics. PET-MAD's energies favour large dipoles more than r²SCAN's do, so it probably exaggerates differences between layers. The slab's free faces can set its gap. The melt's height is fixed by an assumed volume for each oxide, which the added thickness mostly repeats.", "note": "This is one small glass. Its step scatters from glass to glass by 0.6 to 1.2 V, depending on the layer, so only the mean of many is a prediction. A state's shares are as the DFT code divides it among the atoms, and another division would give other shares.", "zero_of_the_shifts": "The blank only adds HfO₂ to HfO₂, which should shift nothing, yet its vacuum step lies 0.41 ± 0.05 V from that of the stack with no layer, for an unknown cause. So the zero of these shifts is unsure by about that much, and those from the blank were mostly more negative than the measured ones.", "threshold_shift_of_all_cells_V": {"mean": -0.761, "standard_error": 0.081, "cells": 127, "mean_from_the_stack_with_no_layer": -0.349}, "r2SCAN": {"vacuum_step_hafnia_less_silica_eV": -1.575, "slab_gap_eV": 3.281, "highest_filled_state_shares": {"O": 0.92, "Si": 0.01, "Hf": 0.0, "Ac": 0.06}, "lowest_empty_state_shares": {"O": 0.39, "Si": 0.0, "Hf": 0.61, "Ac": 0.0}, "threshold_shift_V": -0.27, "largest_force_left_eV_per_angstrom": 0.087, "dopants": {"Ac": {"effective_coordination_number": 5.51, "oxygen_bond_angstrom": 2.524, "share_of_its_oxygens_on_Si": 0.55, "share_of_its_oxygens_on_Hf": 0.37}}, "Si_O_Si_bridges": 38, "oxygens_on_one_Si": 19, "O_O_bonds": 0}, "structure_from_the_learned_potentials": {"cell_angstrom": [10.5, 10.5, 31.0], "elements": "O O Si O O O O Si Si O O Si O O O Si O O Si Si Si O O Si O O O Si O O Si Si O O O O O Si Si O O O Si Si O O Si O O Si O O O O O O O O O Si O Si Si O O O O Si Si O O Si O Hf O Hf O Hf Hf O O Hf Hf O O O O Hf O O O O O O O Hf O Hf O Hf O Hf O O Hf O O Hf O O O Hf O Hf O O O O O Hf O O O Hf O O O O Hf Hf O Hf Hf Hf O O O Hf O O O O O Hf O Ac Ac Ac O O O Ac Ac O Ac O O O O O O Ac O O O O O Ac O Ac Ac O Ac Ac", "tags": "011101000101001110010010000011001100010010101110111010100001101011110111112211121121222211222112111112122111222222221111121112121221121222211222111111111111111111111111111111", "positions_angstrom": [[2.293, 9.936, 6.995], [7.885, 0.613, 9.851], [1.958, 8.241, 16.979], [1.76, 9.262, 11.863], [10.026, 10.475, 7.2], [8.29, 5.833, 14.769], [7.614, 9.796, 5.891], [3.198, 8.731, 6.401], [0.568, 2.601, 8.468], [3.472, 3.309, 10.686], [9.346, 1.275, 5.103], [5.28, 0.506, 11.994], [1.461, 1.271, 8.476], [9.196, 4.045, 5.235], [4.146, 4.515, 12.959], [6.689, 6.628, 9.418], [4.301, 1.69, 12.56], [6.15, 9.936, 8.047], [1.002, 10.329, 7.895], [7.76, 1.942, 13.112], [3.392, 6.002, 7.277], [3.493, 7.612, 7.553], [0.119, 9.963, 14.616], [0.441, 7.893, 5.6], [5.853, 1.203, 6.085], [0.282, 7.858, 7.242], [1.754, 5.787, 7.343], [6.083, 5.442, 6.542], [5.81, 6.428, 10.67], [5.318, 0.313, 10.401], [0.398, 6.431, 8.052], [9.341, 2.633, 6.024], [7.223, 8.237, 13.271], [2.672, 5.776, 10.382], [2.081, 8.043, 5.328], [0.166, 2.857, 6.926], [4.703, 9.292, 5.919], [2.888, 4.405, 9.601], [6.062, 10.117, 6.43], [10.09, 9.16, 5.019], [2.131, 2.871, 13.196], [6.029, 2.026, 8.546], [5.764, 8.685, 13.788], [9.2, 10.286, 5.795], [0.928, 9.399, 9.258], [1.474, 3.783, 9.072], [0.558, 9.522, 10.825], [9.614, 5.577, 7.457], [10.303, 0.432, 11.072], [3.472, 3.173, 12.33], [9.758, 2.433, 9.42], [6.267, 6.156, 7.985], [8.396, 8.597, 16.662], [4.55, 5.86, 6.076], [3.013, 8.192, 18.344], [10.116, 6.56, 5.089], [7.469, 5.895, 5.769], [5.995, 3.833, 6.546], [8.076, 2.392, 7.004], [6.385, 0.583, 9.214], [6.742, 0.75, 12.596], [9.087, 5.544, 5.88], [9.15, 1.423, 10.516], [3.85, 4.76, 8.247], [9.901, 8.399, 11.238], [4.9, 7.296, 13.804], [4.783, 9.621, 12.722], [9.36, 7.003, 10.574], [6.465, 2.39, 7.028], [8.239, 1.372, 14.54], [0.111, 6.523, 9.634], [8.429, 4.711, 15.924], [6.32, 4.586, 22.381], [8.322, 1.505, 21.949], [4.706, 0.701, 23.971], [8.198, 1.963, 25.55], [1.949, 0.147, 20.017], [0.8, 6.549, 21.706], [4.878, 3.568, 21.368], [6.444, 3.114, 25.979], [4.724, 8.644, 21.015], [6.732, 4.712, 18.301], [9.944, 4.548, 24.448], [8.087, 0.576, 20.245], [4.705, 5.95, 23.966], [9.951, 0.672, 25.924], [1.195, 0.706, 23.967], [4.7, 7.21, 25.547], [0.092, 1.814, 21.591], [2.653, 3.86, 17.044], [9.954, 8.363, 25.977], [8.201, 8.679, 24.164], [4.703, 8.677, 24.159], [6.594, 9.972, 22.348], [3.448, 2.041, 21.758], [4.699, 1.963, 25.55], [8.62, 5.418, 17.422], [4.812, 6.782, 21.952], [10.263, 4.764, 22.261], [6.545, 1.474, 19.253], [5.796, 9.582, 15.138], [1.196, 1.963, 25.549], [4.78, 0.43, 19.73], [1.195, 3.43, 24.158], [1.197, 7.214, 25.544], [2.89, 9.916, 22.317], [2.731, 8.816, 15.716], [1.715, 3.095, 21.773], [6.455, 0.672, 25.922], [4.698, 3.424, 24.156], [2.947, 5.921, 25.91], [9.951, 9.8, 24.451], [8.194, 5.956, 23.967], [2.946, 4.544, 24.445], [8.195, 3.429, 24.16], [1.19, 5.954, 23.964], [6.156, 1.908, 21.554], [2.789, 7.089, 21.461], [6.792, 7.132, 21.928], [7.952, 8.699, 21.401], [8.434, 3.314, 21.25], [2.948, 8.361, 25.976], [4.754, 5.454, 20.524], [4.774, 0.257, 21.736], [9.334, 7.148, 21.587], [6.449, 5.921, 25.923], [3.023, 4.529, 22.335], [6.448, 8.362, 25.981], [2.846, 8.802, 20.25], [6.454, 9.796, 24.453], [8.206, 0.705, 23.969], [0.957, 10.451, 21.739], [8.173, 5.353, 21.748], [6.447, 4.548, 24.45], [3.507, 1.29, 15.809], [9.946, 3.114, 25.977], [2.948, 0.671, 25.918], [8.2, 7.21, 25.552], [2.947, 3.112, 25.975], [7.772, 2.837, 18.448], [9.553, 9.956, 22.283], [1.2, 8.68, 24.154], [9.945, 5.922, 25.92], [2.951, 9.796, 24.45], [8.111, 7.316, 9.498], [2.929, 6.984, 12.28], [5.784, 1.787, 15.432], [9.565, 7.84, 13.955], [1.46, 6.67, 16.918], [0.73, 5.867, 19.853], [8.718, 2.256, 11.844], [9.428, 0.357, 16.434], [2.314, 0.074, 14.094], [7.72, 8.503, 19.486], [3.05, 5.49, 18.615], [6.946, 4.018, 16.242], [5.331, 3.273, 19.312], [9.759, 3.813, 15.75], [8.819, 6.134, 11.777], [7.876, 5.452, 19.796], [1.155, 6.452, 13.714], [9.666, 7.447, 18.473], [1.911, 3.395, 19.88], [0.357, 1.76, 17.774], [5.488, 6.147, 17.805], [0.872, 8.546, 20.891], [0.694, 9.142, 17.473], [1.464, 4.476, 15.037], [6.832, 3.21, 13.434], [9.941, 3.507, 19.082], [2.658, 1.591, 18.049], [6.481, 0.593, 17.468], [6.577, 5.552, 12.948], [6.138, 8.574, 17.374]]}, "structure_after_r2SCAN": {"cell_angstrom": [10.5, 10.5, 31.0], "elements": "O O Si O O O O Si Si O O Si O O O Si O O Si Si Si O O Si O O O Si O O Si Si O O O O O Si Si O O O Si Si O O Si O O Si O O O O O O O O O Si O Si Si O O O O Si Si O O Si O Hf O Hf O Hf Hf O O Hf Hf O O O O Hf O O O O O O O Hf O Hf O Hf O Hf O O Hf O O Hf O O O Hf O Hf O O O O O Hf O O O Hf O O O O Hf Hf O Hf Hf Hf O O O Hf O O O O O Hf O Ac Ac Ac O O O Ac Ac O Ac O O O O O O Ac O O O O O Ac O Ac Ac O Ac Ac", "tags": "011101000101001110010010000011001100010010101110111010100001101011110111112211121121222211222112111112122111222222221111121112121221121222211222111111111111111111111111111111", "positions_angstrom": [[2.293, 9.936, 6.995], [7.879, 0.6, 9.806], [2.005, 8.594, 16.844], [1.732, 9.293, 11.79], [10.026, 10.475, 7.2], [8.447, 5.796, 14.518], [7.614, 9.796, 5.891], [3.198, 8.731, 6.401], [0.568, 2.601, 8.468], [3.527, 3.322, 10.595], [9.346, 1.275, 5.103], [5.267, 0.528, 11.934], [1.461, 1.271, 8.476], [9.196, 4.045, 5.235], [3.949, 4.52, 12.966], [6.651, 6.772, 9.384], [4.307, 1.731, 12.48], [6.15, 9.936, 8.047], [1.002, 10.329, 7.895], [7.714, 2.058, 12.958], [3.392, 6.002, 7.277], [3.493, 7.612, 7.553], [0.073, 10.16, 14.489], [0.441, 7.893, 5.6], [5.853, 1.203, 6.085], [0.282, 7.858, 7.242], [1.754, 5.787, 7.343], [6.083, 5.442, 6.542], [5.73, 6.653, 10.612], [5.27, 0.311, 10.343], [0.398, 6.431, 8.052], [9.341, 2.633, 6.024], [7.188, 8.312, 13.214], [2.642, 5.81, 10.326], [2.081, 8.043, 5.328], [0.166, 2.857, 6.926], [4.703, 9.292, 5.919], [2.876, 4.433, 9.585], [6.062, 10.117, 6.43], [10.09, 9.16, 5.019], [2.008, 2.76, 12.9], [6.029, 2.026, 8.546], [5.734, 8.771, 13.74], [9.2, 10.286, 5.795], [0.916, 9.383, 9.221], [1.463, 3.79, 9.061], [0.518, 9.532, 10.781], [9.614, 5.577, 7.457], [10.29, 0.459, 10.987], [3.42, 3.176, 12.226], [9.721, 2.441, 9.342], [6.267, 6.156, 7.985], [8.49, 8.716, 16.386], [4.55, 5.86, 6.076], [3.175, 8.541, 18.14], [10.116, 6.56, 5.089], [7.469, 5.895, 5.769], [5.995, 3.833, 6.546], [8.076, 2.392, 7.004], [6.374, 0.584, 9.205], [6.744, 0.802, 12.479], [9.087, 5.544, 5.88], [9.131, 1.442, 10.451], [3.85, 4.76, 8.247], [9.841, 8.437, 11.181], [4.902, 7.374, 13.854], [4.755, 9.639, 12.623], [9.294, 7.06, 10.49], [6.465, 2.39, 7.028], [8.231, 1.601, 14.396], [0.079, 6.556, 9.611], [8.431, 4.813, 15.784], [6.43, 4.938, 22.178], [8.521, 1.875, 21.721], [4.842, 1.076, 23.772], [8.334, 2.338, 25.351], [2.092, 0.469, 19.863], [0.916, 6.893, 21.449], [5.0, 3.872, 21.13], [6.58, 3.489, 25.78], [4.854, 8.948, 20.827], [6.76, 4.978, 18.131], [10.08, 4.924, 24.249], [8.205, 0.86, 20.093], [4.841, 6.326, 23.767], [10.086, 1.048, 25.725], [1.33, 1.081, 23.768], [4.836, 7.586, 25.348], [0.223, 2.144, 21.458], [2.362, 4.164, 16.92], [10.089, 8.739, 25.778], [8.337, 9.054, 23.965], [4.838, 9.053, 23.96], [6.701, 10.3, 22.175], [3.564, 2.389, 21.568], [4.834, 2.338, 25.351], [8.593, 5.682, 17.194], [4.948, 7.07, 21.701], [10.383, 5.129, 22.1], [6.674, 1.75, 19.048], [5.771, 9.776, 15.011], [1.331, 2.339, 25.35], [4.888, 0.708, 19.554], [1.33, 3.805, 23.958], [1.333, 7.589, 25.345], [3.039, 10.246, 22.153], [2.767, 9.097, 15.552], [1.819, 3.457, 21.552], [6.59, 1.048, 25.723], [4.833, 3.8, 23.956], [3.083, 6.296, 25.71], [10.086, 10.176, 24.252], [8.329, 6.332, 23.768], [3.082, 4.919, 24.246], [8.331, 3.804, 23.96], [1.325, 6.329, 23.765], [6.28, 2.243, 21.353], [2.929, 7.367, 21.16], [6.914, 7.48, 21.72], [8.06, 9.059, 21.165], [8.57, 3.668, 21.035], [3.084, 8.736, 25.776], [4.914, 5.751, 20.271], [4.901, 0.595, 21.534], [9.444, 7.502, 21.303], [6.584, 6.296, 25.724], [3.157, 4.876, 22.151], [6.584, 8.738, 25.782], [2.995, 9.132, 20.039], [6.589, 10.171, 24.254], [8.342, 1.081, 23.77], [1.102, 10.773, 21.546], [8.294, 5.687, 21.482], [6.582, 4.923, 24.251], [3.418, 1.684, 15.564], [10.081, 3.49, 25.778], [3.084, 1.047, 25.719], [8.335, 7.586, 25.352], [3.082, 3.488, 25.776], [7.862, 3.146, 18.323], [9.693, 10.286, 22.108], [1.336, 9.056, 23.954], [10.08, 6.297, 25.72], [3.087, 10.172, 24.251], [8.088, 7.444, 9.382], [2.967, 7.096, 12.242], [5.746, 1.964, 15.232], [9.568, 8.004, 13.947], [1.438, 7.056, 16.852], [0.818, 6.187, 19.652], [8.709, 2.337, 11.721], [9.424, 0.61, 16.312], [2.258, 0.28, 13.88], [7.792, 8.851, 19.274], [3.103, 5.829, 18.352], [6.909, 4.217, 16.073], [5.38, 3.517, 19.09], [9.727, 3.843, 15.838], [8.666, 6.121, 11.58], [7.914, 5.809, 19.581], [1.141, 6.518, 13.613], [9.734, 7.716, 18.245], [2.034, 3.74, 19.698], [0.438, 1.942, 17.672], [5.501, 6.376, 17.57], [1.033, 8.884, 20.746], [0.795, 9.515, 17.415], [1.423, 4.434, 14.72], [6.715, 3.291, 13.195], [10.126, 3.887, 18.573], [2.741, 1.886, 17.875], [6.625, 0.834, 17.303], [6.566, 5.69, 12.897], [6.185, 8.793, 17.22]]}, "run_times": ["melt and quench of 2 cells with the learned potential PET-MAD, 64 runs (174 atoms): 2,699 to 5,147 s each on 4 vCPUs (AMD EPYC, Intel Xeon).", "r²SCAN relaxation, 128 runs (174 atoms): 419 to 4,135 s each on 16 vCPUs (AMD EPYC, Intel Xeon).", "a step, with no result as it stopped with an error, 8 runs: 7 to 9 s each on 16 vCPUs (AMD EPYC, Intel Xeon)."]}